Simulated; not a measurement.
{"formula": "Ag5NpBr12", "space_group": "P-1", "property": "a calculation that gave no result", "of": {"calculation": "a Mössbauer calculation", "settings": {"element": "Np"}}, "method": {"name": "a Mössbauer calculation, for the crystal as relaxed in r²SCAN+rVV10", "program": "dft"}, "notes": ["The remaining notes are on the crystal's structure and ground state.", "A partly filled 5f shell has several states in r²SCAN, and a calculation can end in one that is up to 0.1 eV per atom above the lowest, with another gap and another ranking of the magnetic orders. An order of the 5f electrons can distort a crystal far more here than it really does: in our tests it strained a cubic one by 3.5%.", "The ground state's moments on neptunium are the spins alone, without the orbital moments that spin–orbit coupling brings. The real moments on neptunium, and their order, may be quite different, or they may vanish.", "r²SCAN puts the filled 5f levels of neptunium too high and the empty ones too low, so the real gap may be much wider than r²SCAN's, as it was by 1.5 to 2 eV in our tests of three dioxides.", "r²SCAN+rVV10 can choose the wrong magnetic order, or give one to a crystal that really has none."], "structure": {"cell": {"a": 6.728, "b": 6.73, "c": 12.739, "alpha": 83.05, "beta": 82.47, "gamma": 63.85}, "sites": [["Ag", "1a", 0, 0, 0], ["Ag", "2i", 0.1677, 0.6677, 0.5001], ["Ag", "2i", 0.3322, 0.3342, 0.0001], ["Np", "1f", 0.5, 0, 0.5], ["Br", "2i", 0.0704, 0.3043, 0.8748], ["Br", "2i", 0.148, 0.9796, 0.6336], ["Br", "2i", 0.206, 0.3372, 0.3697], ["Br", "2i", 0.2625, 0.0291, 0.1243], ["Br", "2i", 0.4038, 0.6371, 0.8755], ["Br", "2i", 0.4763, 0.3076, 0.6335]], "relaxed_in": "r²SCAN+rVV10", "starting_structure": "a calculated one from the Alexandria database"}, "ground_state": {"method": "r²SCAN+rVV10", "program": "dft", "energy_above_hull_meV_per_atom": 5, "magnetic_order": "antiferromagnetic"}, "notes_on_the_results": {"notes": ["It was stopped before it finished.", "The remaining notes are on the crystal's structure and ground state.", "The crystal's relaxation began in space group C2/m with 18 atoms in the primitive cell, and didn't keep that symmetry."]}, "run_times": {"this_calculation": ["r²SCAN+rVV10 single point with electric field gradients, out of memory (72 atoms, 60 k-points, spin-polarised, 800 eV cutoff): 17 s on 16 vCPUs (Intel Xeon)."]}}